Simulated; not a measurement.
{"fragment": "O2", "formula": "O2", "covered_by": "CO*, 6 in the cell, or 5.9 a nm²", "face": "Ru(0001)", "about": "Part of a network of reactions for the thermal atomic layer deposition of Ru on itself. The slab was cut from the crystal at rev-vdW-DF2's lattice (a = 2.711, c = 4.276 Å), and is 6.4 Å thick, with its lowest 50% of atoms held. In rev-vdW-DF2's tests of this slab with Cl, CO and an adatom, a finer k-mesh than the energies' moved an energy of adsorption by up to 0.01 eV (0.5%), a wider cell (where the site was the same) by 0.01 eV (0.6%), and more held layers by 0.07 eV (3.3%), where the percentages are of those energies' mean size.", "method": "Plane-wave PAW DFT in our DFT code. rev-vdW-DF2 made the structures and vibrations, from starts that learned potentials proposed, and r²SCAN+rVV10, optB88-vdW and RPBE are single points on those structures. optB88-vdW is close kin to rev-vdW-DF2, so their agreement shows little. RPBE has no dispersion, so it binds large fragments too weakly, to the slab and to each other. A star marks what is adsorbed. Energies are electronic, with no zero-point energy unless they say so. PET-MAD ran with D3 dispersion. The slab is Ru64, with its lowest 32 atoms held, in a cell of 1.02 nm² by 22.5 Å, with a dipole correction. Its k-mesh is 2×2 shifted for structures and 3×3 shifted for energies, which are extrapolated from a Gaussian smearing of 0.2 eV. Each energy had a search for lower electronic states. rev-vdW-DF2's also tested for a magnet, and the other methods have spin only where it found one. In a bond or a structure the slab's atoms are marked (s) and the layer's (l), and z is from the slab's highest atom under the layer alone. Atoms count as bonded within 1.22 times the sum of their covalent radii plus 0.1 Å, and hollows of different stacking aren't told apart. Wavenumbers are with the slab held still, so by the reduced mass the stretch of a bond to one of its atoms is too low, by up to about half where that atom is much the lighter. The layer is held still too, so the stretch of a heavy atom's bond to one of its light atoms can be several times too low. The layer's copies are spectators, and whatever the equation names is added to them. Every structure has that same count, which stay whole on the slab but are arranged anew, and its energy is taken against the layer alone, as its own search arranged it, which needn't be the lowest way. What is added can squeeze the spectators into the rest of a small cell, which can cost more than on a wide face at this coverage. Only a metal atom that is added, bare or in a complex, may bond to spectators, and not if one of its ligands is their like. Any other bond to one counts as another species, and so as another step. Whether such a layer would form, or last at a process's temperature, isn't tested here.", "the_layer_alone_in_rev-vdW-DF2": {"copies_by_their_bonds": {"C to 1 Ru": 6}}, "known_errors": ["Against 9 binding energies of H, O and small molecules on Ru, Rh and Ir, derived from measurements, the mean absolute error was 0.33 eV (29% of the mean size) in rev-vdW-DF2, 0.49 (43%) in r²SCAN+rVV10, 0.33 (29%) in optB88-vdW and 0.29 (25%) in RPBE. In rev-vdW-DF2, all of them were too strong. RPBE's error is mostly that of NH₃ and two alkanes, which it binds too weakly or not at all. In rev-vdW-DF2, 7 differences between them of over 0.2 eV (0.61 on average) were 25% off, and 100% had the right sign. So rev-vdW-DF2 missed our pass mark (0.2 eV and 25%, with differences under 50% off and 85% right in sign). Trends between faces are barely tested. No measured case had a halogen, a precursor or a large ligand, or was on Mo or a compound.", "That check is of clean faces. Among spectators only two values were checked, water's binding among O on Ru and CO's barrier to burning among O on Rh (with 0.44 of a layer, against the measured 0.5), and the mean absolute error was 0.18 eV (20% of the mean size) in rev-vdW-DF2, 0.33 (37%) in r²SCAN+rVV10, 0.18 (21%) in optB88-vdW and 0.27 (30%) in RPBE. These are too few for a pass.", "A lower arrangement may exist. A fragment that is no step's reactant has seldom had such a start.", "Of 161 random states and tops on covered faces, a search twice as long from another seed found one lower by over 0.1 eV for 29 (18%), by 1.12 eV at most, and only a higher one for 25. It found one for 1 of the 2 that had none.", "In 14 random cases with no spin in the narrower cells, VASP's r²SCAN+rVV10 gave the saddles' heights over their two ends within 0.008 eV of this program's on average (1.0% of their mean size), and 0.04 eV at worst."], "search": "The learned potential PET-MAD relaxed 56 starts, and then 32 changes to the lowest. The starts brought the free molecule down onto the layer or into a hole in it, or took its poses from the clean face, so a lower form may lie behind a barrier. One more had DFT's state on the clean face, held while the spectators settled. Some were set aside, as it broke up (1 start). Another learned potential relaxed the lowest again. DFT relaxed 6 of the proposed structures.", "reaction": "O2(g) → O2*", "its_energy_eV": {"covered": {"rev-vdW-DF2": -2.25, "r²SCAN+rVV10": -2.21, "optB88-vdW": -2.28, "RPBE": -1.3, "range": "0.98 eV, 49% of their mean size (0.07 eV without RPBE)", "signs": "agree"}}, "in_rev-vdW-DF2": {"bonded": "O to 1 Ru; O to 2 Ru", "bonds_to_the_slab_Å": {"O1–Ru(s)": [1.96], "O2–Ru(s)": [2.12, 2.12]}, "own_bonds_Å": {"O1–O2": 1.47}, "bader_charge_e": -0.85, "bader_charges_e": {"O1": -0.41, "O2": -0.45}, "work_function_eV": {"the_layer_alone": 6.17, "with_it": 6.29}, "wavenumbers_cm-1": "118 224 273 393 470 619", "to_the_nearest_spectators_Å": ["O2–C(l) 2.91", "O1–C(l) 3.37", "O1–C(l) 3.41"], "structure_Å": "O1 0.00 0.00 1.75; O2 0.02 -1.46 1.56; Ru(s) 0.03 0.64 -0.10; Ru(s) 1.34 -1.71 -0.08; Ru(s) -1.29 -1.72 -0.09; C(l) 0.05 -4.35 1.86; C(l) 1.58 2.97 1.86; C(l) -1.63 3.00 1.85"}, "notes": ["So that value says nothing of the layer's effect, and isn't given."], "doubts": ["Some of these results are doubtful; see the notes after them."], "notes_on_the_results": {"doubts": ["In rev-vdW-DF2 4 of 6 starts of O2* didn't stay as they were. The lowest of those became 2 O*, 2.84 eV below the given state, which may be short-lived."]}, "run_times": ["a search for a fragment's layers with the learned potential PET-MAD (104 atoms): 2,716 s on 16 vCPUs (AMD EPYC).", "anneals by molecular dynamics, and relaxations with a learned potential, and not DFT (76 atoms): 101 s on one shared H100.", "relaxations with a learned potential, and not DFT, 2 runs (76 to 78 atoms): 2 s each on one shared H100.", "rev-vdW-DF2 relaxation of a slab in our DFT code, 10 runs (76 to 78 atoms): 64 to 652 s each on 16 vCPUs (AMD EPYC, Intel Xeon).", "rev-vdW-DF2 single point on a slab in our DFT code, with a search for lower electronic states, 3 runs (76 to 78 atoms): 46 to 541 s each on 16 vCPUs (AMD EPYC, Intel Xeon).", "a search for a fragment's poses with the learned potential PET-MAD (66 atoms): 117 s on 16 vCPUs (AMD EPYC).", "a search for a fragment's poses among spectators with the learned potential PET-MAD (78 atoms): 228 s on 16 vCPUs (AMD EPYC).", "a search for spectators' places around a held fragment with the learned potential PET-MAD (78 atoms): 131 s on 16 vCPUs (AMD EPYC).", "r²SCAN+rVV10 single point on a slab in our DFT code, with a search for lower electronic states, 2 runs (76 to 78 atoms): 111 to 162 s each on 16 vCPUs (AMD EPYC).", "optB88-vdW single point on a slab in our DFT code, with a search for lower electronic states, 2 runs (76 to 78 atoms): 48 to 99 s each on 16 vCPUs (AMD EPYC, Intel Xeon).", "RPBE single point on a slab in our DFT code, with a search for lower electronic states, 2 runs (76 to 78 atoms): 41 to 89 s each on 16 vCPUs (AMD EPYC, Intel Xeon).", "rev-vdW-DF2 force constants of an adsorbate by finite differences in our DFT code (78 atoms): 259 s on 16 vCPUs (Intel Xeon)."]}